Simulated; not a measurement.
{"formula": "AgCuCdSiTe4", "space_group": "I-4", "property": "point defect", "of": {"defect": "N on Te's site"}, "method": {"name": "r²SCAN+rVV10 supercell at one k-point, searched from several starting structures in PBEsol, corrected for its size, and set against HSE06's band edges", "program": "VASP 6.6.1, with our DFT code for the band edges and the permittivity, and pydefect 0.10.1 for the correction", "known_error": "Twenty-four acceptors' levels were 0.26 eV from measured ones on average, and mostly too deep; formation energies were 0.5 eV off for Schottky and Frenkel pairs, nearly all in halides, and a like calculation of neutral oxygen vacancies was 0.8 eV off."}, "notes": ["Charges from +1 to −1 were calculated, in a supercell of 48 atoms whose images lie 11.5 Å apart. There, at one mean-value k-point, away from Γ, VASP relaxed seven defect structures with PBEsol, and then, with r²SCAN+rVV10, the best at each charge that the defect held. A relaxation stops, often at its first step in the second functional, once it is predicted to gain under 4 meV more in the first or 8 meV in the second, and that gain is counted. One that runs out of steps may have up to 50 meV left. The size correction (after Kumagai and Oba) uses a static permittivity of 11.9 to 12.7 by axis.", "N₂ is taken as no richer than at 1000 K and 1 bar, and all else is at 0 K.", "Only the nearest neighbours are listed, so longer bonds may be left out.", "The remaining notes are on the crystal's structure and ground state.", "r²SCAN+rVV10 puts Cu's and Ag's filled d levels too high, so such a compound's gap is typically 0.6 to 1.1 eV too narrow, and can close.", "With spin–orbit coupling a gap in r²SCAN+rVV10 is usually too narrow, so it needn't be nearer the real one than the gap without."], "caution": "Some of these results are doubtful; see the notes after them.", "values": {"host_band_gap_eV": 1.16, "stable_charges": [0, -1], "transition_levels": [{"charges": "0/-1", "above_valence_band_eV": 0.04, "below_conduction_band_eV": 1.13, "kind": "shallow acceptor"}], "formation_energy_with_fermi_level_at_valence_band_top_eV": {"0": 3.85, "-1": 3.89}, "formation_energy_with_fermi_level_in_mid_gap_eV": 3.31, "growth_for_these_energies": {"favours_the_defect": "most", "chemical_potentials_from_elements_at_0_K_eV": {"N": -2.18, "Te": -0.01}, "in_equilibrium_with": ["the phases into which the crystal would decompose, in its place", "solid CdTe from the Materials Project", "solid SiTe₂ (structure by analogy)", "solid Ag₈SiTe₆ from Alexandria", "solid Cu₃SiTe₄ from Alexandria", "solid Si₃N₄ from the Materials Project"]}}, "structure": {"cell": {"a": 6.231, "c": 12.021}, "sites": [["Ag", "2a", 0, 0, 0], ["Cu", "2b", 0, 0, 0.5], ["Cd", "2c", 0, 0.5, 0.25], ["Si", "2d", 0, 0.5, 0.75], ["Te", "8g", 0.2151, 0.2581, 0.6214]], "relaxed_in": "r²SCAN+rVV10", "starting_structure": "a calculated one from the Open Quantum Materials Database"}, "ground_state": {"method": "r²SCAN+rVV10", "program": "our DFT code", "energy_above_hull_meV_per_atom": 12, "magnetic_order": "none"}, "notes_on_the_results": {"notes": ["Aligned by the mean electrostatic potential, HSE06's valence-band top lies 0.37 eV below r²SCAN+rVV10's, and its conduction-band bottom 0.15 eV above r²SCAN+rVV10's, whose gap is 0.64 eV with the supercell's settings. These values leave out spin–orbit coupling, which narrows the ground state's gap by 0.18 eV. Unless it is said below, a deep level stays put while those edges move, so its depth changes by that edge's shift.", "The level (0/−1) is shallow: no deeper state of its hole was found by a search that began in PBEsol, and a hydrogen-like model with a calculated band mass of 0.41 free-electron masses binds it by roughly 0.037 eV.", "At a charge of −1, it has 1 Si at 1.69 Å, 1 Cu at 1.95 Å, 1 Ag at 2.26 Å and 1 Cd at 2.27 Å, where Te had 1 Si at 2.54 Å, 1 Cu at 2.55 Å, 1 Ag at 2.75 Å and 1 Cd at 2.85 Å, and lies 0.4 Å off the site, and one Cu atom has moved 0.8 Å towards the defect's site.", "These energies put the crystal 12 meV per atom above its competing phases of other formulas, which is within the functional's error, so it is taken as level with them, which narrows the chemical potentials' range or fixes them.", "With the Fermi level at the valence-band top, the formation energy is 4.96 eV at a charge of +1. By these runs that charge is never stable, and in a larger cell the defect may not keep it."]}, "run_times": {"this_property": ["Our DFT code, r²SCAN single point, 2 runs (8 atoms): 13 s (36 k-points) and 16 s (200 k-points) on 4 vCPUs.", "Our DFT code, r²SCAN single point with band energies, 3 runs (8 atoms): from 21 s (5×5×5 k-mesh, bands at 3 k-points) to 62 s (5×5×5 k-mesh, bands at 87 k-points) on 4 vCPUs (Intel Xeon), summing to 1.8 min.", "Our DFT code, HSE06 single point with band energies (8 atoms, 75 k-points, bands at 1 k-point): 65 s on 16 vCPUs (AMD EPYC).", "Our DFT code, HSE06 single point (8 atoms, 75 k-points): 52 s on 16 vCPUs (AMD EPYC).", "Our DFT code, r²SCAN DFPT Γ-point phonons, permittivity and Born charges with their ground state (8 atoms, 200 k-points, further k-points of its own for the field's response): 1.9 min on 16 vCPUs (AMD EPYC).", "pydefect, finite-size charge corrections, 6 runs: 2 to 3 s each on 4 vCPUs (AMD EPYC), summing to 14 s.", "Its runs, timed or not, include those on the perfect crystal, and any on an element, but not those behind its hull of competing phases."]}}